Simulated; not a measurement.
{"step": "Ru(acac)3* + O* → Ru(acac)2* + CH3C(O)2CHC(CH3)O*", "abbreviations": {"acac": "acetylacetonate, C5H7O2"}, "face": "Ru(10-11)", "about": "Part of a network of reactions for the thermal atomic layer deposition of Ru on itself. The slab was cut from the crystal at rev-vdW-DF2's lattice (a = 2.711, c = 4.276 Å), and is 6.5 Å thick, with its lowest 50% of atoms held. In rev-vdW-DF2 its surface energy is 10% above that of the lowest face that was tried, (0001). In rev-vdW-DF2's tests of this slab with Cl, CO and an adatom, a finer k-mesh than the energies' moved an energy of adsorption by up to 0.02 eV (1.0%), a wider cell (where the site was the same) by 0.008 eV (0.4%), and more held layers by 0.09 eV (4.8%), where the percentages are of those energies' mean size.", "method": "Plane-wave PAW DFT in our DFT code. rev-vdW-DF2 made the structures and vibrations, from starts that learned potentials proposed, and r²SCAN+rVV10, optB88-vdW and RPBE are single points on those structures. optB88-vdW is close kin to rev-vdW-DF2, so their agreement shows little, and RPBE has no dispersion, so it binds large fragments too weakly. A star marks what is adsorbed. Each fragment is alone in its cell on a clean face, where a film that grows is crowded and rough. Energies are electronic, with no zero-point energy unless they say so. The slab is Ru96, with its lowest 48 atoms held, in a cell of 1.59 nm² by 27.5 Å, with a dipole correction. Its k-mesh is 2×2 shifted for structures and 2×2 shifted for energies, which are extrapolated from a Gaussian smearing of 0.2 eV. Each energy had a search for lower electronic states. rev-vdW-DF2's also tested for a magnet, and the other methods have spin only where it found one. Wavenumbers are with the slab held still, so by the reduced mass the stretch of a bond to one of its atoms is too low, by up to about half where that atom is much the lighter. Reactants and products are each at their lowest found, and apart, from runs that aren't among those timed here. For a metal complex that any cycle doses, a whole silane, H2, O2, O3 and N2O, that is only among the forms in which it lands from the gas. Atoms count as bonded within 1.22 times the sum of their covalent radii plus 0.1 Å, and hollows of different stacking aren't told apart.", "search": "The learned potential PET-MAD began 64 scans, and refined the lowest. Another learned potential climbed from 32 copies of the lowest tops. A second search began from a low pose of Ru(acac)3* that DFT had relaxed. DFT tried 2 of the lowest paths, and a lower one may exist. Moves between sites and conformers are taken to be faster than the step. One calculator jumped between all these structures, which is the likely cause of any warning on its trajectory's energy.", "known_errors": ["Against 15 barriers of small molecules on Ru, Rh, Ir and NiAl, derived from measurements (three are those of functionals that match molecular beams, one of them RPBE), the mean absolute error was 0.41 eV (46% of the mean size) in rev-vdW-DF2, 0.50 (55%) in r²SCAN+rVV10, 0.35 (39%) in optB88-vdW and 0.16 (18%) in RPBE. On average rev-vdW-DF2 put the 7 from the gas 0.56 eV (77%) too low, the 5 splittings on the surface 0.29 eV (31%) too low and the 3 recombinations 0.28 eV (22%) too high. In rev-vdW-DF2, 29 differences between them of over 0.2 eV (0.87 on average) were 58% off, and 86% had the right sign. So rev-vdW-DF2 missed our pass mark (0.2 eV and 25%, with differences under 50% off and 85% right in sign). RPBE met it. Trends between faces are barely tested. No measured case had a halogen, a precursor or a large ligand, or was on Mo or a silicide.", "In all 26 whole reactions that were checked against tabulated enthalpies (of metal halides, carbonyls and RuO₄), all four methods put the way from the gaseous precursor to the film too far uphill, by a mean 1.6 to 1.9 eV a molecule (47% to 57% of the mean size). Their spread doesn't show this error, and how it's shared among the steps is unknown.", "A random 162 steps were searched again on PET-MAD alone, about three times as hard and from another seed. In rev-vdW-DF2 its top was over 0.1 eV lower (about 14% of a typical barrier) in 24, and that much higher in 11. Only 10 of the lower ones were converged saddles that lead to the products, and those were at most 0.5 eV lower.", "As a test of the program alone, VASP made r²SCAN+rVV10 single points on the same structures for 1099 steps of smaller fragments without spin. Its barriers differed from our DFT code's by a mean 0.004 eV (0.6% of their mean size), and by at most 0.03."], "outcome": "The top is a saddle that was converged on DFT's forces, with a negative curvature along its mode. DFT relaxations from its two sides gave the structures before and after it. Those could stop at 0.05 eV/Å, so either may be a shelf and no true minimum. It's the highest point of a path of several stages, not all of which DFT followed.", "reaction_energy_eV": {"rev-vdW-DF2": 0.18, "r²SCAN+rVV10": 0.25, "optB88-vdW": 0.3, "RPBE": 0.49, "range": "0.31 eV, 102% of their mean size (0.12 eV without RPBE)", "signs": "agree"}, "in_rev-vdW-DF2": {"apart": {"Ru(acac)3*": "Ru to 4 Ru; C to 1 Ru (×7); O to 1 Ru (×5); H to 1 Ru (×2)", "O*": "O to 3 Ru", "Ru(acac)2*": "Ru to 4 Ru; C to 1 Ru (×5); O to 1 Ru (×3)", "CH3C(O)2CHC(CH3)O*": "C to 1 Ru (×2); O to 2 Ru (×3)"}, "along_the_path": {"before": {"eV_against_the_top_on_the_structures_mesh": -0.85, "parting_Ru1–O35_Å": 2.07, "forming_C34–O44_Å": 1.39, "bonded": "Ru to 4 Ru; C to 1 Ru (×4); O to 1 Ru (×6); C to 2 Ru"}, "top": {"eV_against_the_top_on_the_structures_mesh": 0.0, "parting_Ru1–O35_Å": 2.97, "forming_C34–O44_Å": 1.49, "bonded": "Ru to 4 Ru; C to 1 Ru (×4); O to 1 Ru (×5); O to 2 Ru"}, "after": {"eV_against_the_top_on_the_structures_mesh": -0.14, "parting_Ru1–O35_Å": 3.31, "forming_C34–O44_Å": 1.47, "bonded": "Ru to 4 Ru; C to 1 Ru (×4); O to 1 Ru (×4); O to 2 Ru (×2)"}}, "at_the_top": {"bonds_to_the_slab_Å": {"Ru1–Ru(s)": [2.6, 2.69, 2.82, 2.94], "C6–Ru(s)": [2.2], "O7–Ru(s)": [2.05], "C8–Ru(s)": [2.34], "C10–Ru(s)": [2.21], "O15–Ru(s)": [2.05], "O29–Ru(s)": [2.12], "O35–Ru(s)": [2.1], "C36–Ru(s)": [2.15], "O43–Ru(s)": [2.07], "O44–Ru(s)": [2.07, 2.22]}, "own_bonds_Å": {"C2–C6": 1.51, "Ru1–O7": 2.07, "C6–O7": 1.4, "C6–C8": 1.45, "C8–C10": 1.46, "C10–C11": 1.52, "Ru1–O15": 2.05, "C10–O15": 1.4, "C16–C20": 1.51, "Ru1–O21": 2.05, "C20–O21": 1.28, "C20–C22": 1.41, "C22–C24": 1.4, "C24–C25": 1.49, "Ru1–O29": 2.03, "C24–O29": 1.3, "C30–C34": 1.52, "C34–O35": 1.4, "C34–C36": 1.51, "C36–C38": 1.44, "C38–C39": 1.51, "C38–O43": 1.31, "C34–O44": 1.49}, "bader_charge_e": -2.13, "bader_charges_e": {"Ru1": 1.01, "C2": 0.04, "C6": 0.39, "O7": -0.96, "C8": -0.14, "C10": 0.39, "C11": 0.03, "O15": -0.97, "C16": 0.02, "C20": 0.75, "O21": -1.07, "C22": -0.03, "C24": 0.67, "C25": 0.01, "O29": -1.09, "C30": 0.04, "C34": 0.9, "O35": -1.01, "C36": -0.15, "C38": 0.66, "C39": 0.01, "O43": -1.07, "O44": -0.93}, "work_function_eV": {"clean": 5.2, "with_it": 3.75}, "d_band_centre_of_the_bonded_atoms_when_clean_eV": -1.38, "largest_move_of_a_slab_atom_Å": 0.17, "wavenumbers_cm-1": "112i 36 44 61 75 85 92 101 103 116 125 131 154 160 165 171 173 182 188 190 198 217 228 239 249 253 253 257 264 271 278 294 298 326 346 353 377 386 408 434 438 445 448 471 510 517 528 533 540 555 577 593 617 631 652 669 673 769 773 793 806 852 858 888 919 925 933 941 980 985 990 992 1002 1005 1008 1011 1015 1026 1034 1069 1113 1147 1169 1185 1187 1227 1261 1327 1333 1335 1337 1339 1344 1347 1355 1376 1379 1394 1396 1403 1409 1411 1413 1415 1416 1420 1424 1425 1426 1483 1520 2869 2870 2903 2909 2926 2928 2946 2947 2978 2983 3003 3006 3014 3022 3027 3027 3035 3039 3048 3051 3109"}}, "notes": ["Whatever has over nine atoms other than H is in a wider cell than the rest. Each energy is taken against its own cell's clean slab."], "run_times": ["a search for a fragment's poses with the learned potential PET-MAD (139 atoms): 4,085 s on 16 vCPUs (Intel Xeon).", "a search for a step's saddles with the learned potential PET-MAD, 2 runs (140 atoms): 4,537 to 8,324 s each on 16 vCPUs (Intel Xeon).", "rev-vdW-DF2 search for a saddle and its ends in our DFT code, with the learned potential PET-MAD choosing the steps, 2 runs (140 atoms): 1,326 to 2,841 s each on 16 vCPUs (AMD EPYC).", "rev-vdW-DF2 relaxation of a slab in our DFT code (96 atoms): 107 s on 16 vCPUs (Intel Xeon).", "rev-vdW-DF2 single point on a slab in our DFT code, with a search for lower electronic states, 3 runs (96 to 140 atoms): 41 to 1,668 s each on 16 vCPUs (AMD EPYC, Intel Xeon).", "r²SCAN+rVV10 single point on a slab in our DFT code, with a search for lower electronic states, 2 runs (96 to 140 atoms): 284 to 529 s each on 16 vCPUs (AMD EPYC).", "optB88-vdW single point on a slab in our DFT code, with a search for lower electronic states, 2 runs (96 to 140 atoms): 58 to 165 s each on 16 vCPUs (AMD EPYC, Intel Xeon).", "RPBE single point on a slab in our DFT code, with a search for lower electronic states, 2 runs (96 to 140 atoms): 48 to 97 s each on 16 vCPUs (AMD EPYC).", "searches for saddles and their ends with a learned potential, and not DFT (140 atoms): 42 s on one shared H100.", "rev-vdW-DF2 relaxation of a held top in our DFT code, with the learned potential PET-MAD choosing the steps (140 atoms): 566 s on 16 vCPUs (Intel Xeon).", "rev-vdW-DF2 force constants of an adsorbate by finite differences in our DFT code, 8 runs (140 atoms): 1,185 to 2,584 s each on 16 vCPUs (AMD EPYC, Intel Xeon)."]}